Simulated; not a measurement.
{"title": "The residual resistivity of HfN (rock salt) with vacancies on sites of Hf, 12.0 for each 100 of all its sites, which is 24% of its Hf sites", "composition, at.%": {"Hf": 43.2, "N": 56.8}, "the perfect crystal": "HfN (rock salt), Fm-3m (225)", "series": ["The residual resistivity of HfN (rock salt) with vacancies on sites of Hf", "The residual resistivity of HfN (rock salt) with defects, about 12 for each 100 of all the crystal's sites", "The residual resistivity of nitrides with vacancies on sites of the other element, about 12 for each 100 of all the crystal's sites"], "method": "The Kubo–Greenwood formula, summed by our own script on the levels and velocities of plane-wave PAW DFT in VASP 6.6.1, in r²SCAN, PBEsol and LDA, all on structures that PBEsol relaxed at 520 eV on 2×2×2 k-points. Each method has one self-consistent run on each cell, on 8 other inequivalent k-points, at 400 eV, with a Gaussian smearing of 0.1 eV and the PBE PAW datasets N and Hf_pv. The runs have no spin, and no moments were tried. A periodic cell conducts perfectly by itself, so each one's conductivity, as a mean over directions, was summed with an added scattering rate η of 0.1 to 0.5 eV (a Lorentzian's half width), and fitted to 1/(ρ + aη) + cη. The result is the cells' mean ρ, and the extrapolation is our own. The atoms are at rest, so it leaves out phonons, as well as grain boundaries, surfaces, spin–orbit coupling and localisation beyond the cell.", "structures found by": "Three supercells of different shapes each had 104 Hf and 104 N sites. In each, 25 random Hf atoms were taken out. Each cell was shaken and relaxed on the learned potential PET-MAD, and PBEsol then relaxed its atoms and its cell. The disorder is frozen in, and wasn't annealed. We didn't calculate whether the crystal would hold so much, or would hold it in this form, so a real film may instead have other defects, clusters or a second phase.", "our tests": "We compared about 680 of our results with about 3 defects for each 100 sites, in PBEsol, with the dilute limit by another method and program, which they needn't match exactly. In hosts with ample carriers, about 530 defects with no spin gave a median of 0.99 times that limit, with four fifths between 0.78 and 1.22 times, and all between 0.3 and 2.5. Another 70 weak scatterers, whose limit is under 5 µΩ·cm, gave 0.8 to 2.3 times, and 34 that were run with spin 0.2 to 1.9. In semimetals and other hosts with few carriers, 46 gave 0.1 to 3.3 times. That leaves out the cases that we call unresolved and ten whose guests lay in another place, and no larger amount was compared. The functionals share these errors, so their spread is no bound on them.", "lab check": "This method narrowly passed its lab check on crystals. r²SCAN (or PBEsol, for three with moments) was off by a factor of 1.32 on average, where our limit for passing is 1.35, against the measured residual resistivities of 21 crystals with 2 to 26% of vacancies or solutes. It gave 0.6 to 1.3 times the measured value, but 3.5 times for one nitride whose perfect crystal is unstable. It put in the right order all ten pairs that differ only in amount, and whose measured values differ by over 20%. None had interstitials or exchanged atoms, and none was of NiAl, TiN, Ru, Mo, Rh or Ir.", "doubts": ["Some of these results are doubtful; see the notes after them."], "results": {"r²SCAN": {"the residual resistivity, in µΩ·cm": 1940, "the same from each cell alone, µΩ·cm": [2910, 1620, 1290], "the same from η of 0.2 to 0.6 eV, µΩ·cm": 2070, "the same for the perfect crystal, which should give zero, µΩ·cm": 0.1, "states at the Fermi level, per eV and atom": 0.071, "the perfect crystal's states there": 0.28}, "PBEsol": {"the residual resistivity, in µΩ·cm": 1710, "the same from each cell alone, µΩ·cm": [2390, 1570, 1160], "the same from η of 0.2 to 0.6 eV, µΩ·cm": 1850, "the same for the perfect crystal, which should give zero, µΩ·cm": 0.1, "states at the Fermi level, per eV and atom": 0.076, "the perfect crystal's states there": 0.29}, "LDA": {"the residual resistivity, in µΩ·cm": 1690, "the same from each cell alone, µΩ·cm": [2340, 1570, 1140], "the same from η of 0.2 to 0.6 eV, µΩ·cm": 1830, "the same for the perfect crystal, which should give zero, µΩ·cm": 0.1, "states at the Fermi level, per eV and atom": 0.077, "the perfect crystal's states there": 0.29}}, "the methods' range, as % of their mean": 14, "the resistivity over the number of defects for each 100 of all the sites, µΩ·cm": {"r²SCAN": 160, "PBEsol": 140, "LDA": 140}, "each element's rough share of the states at the Fermi level within the atoms' spheres, in r²SCAN, %": {"Hf": 77, "N": 23}, "the relaxed cells, in PBEsol": {"density, g/cm³": 11.0, "the perfect crystal's density, g/cm³": 14.1, "swelling over the perfect crystal with as many sites, % by volume (unsure by 0.5 points or more)": -0.1, "the largest principal strain of any cell against the perfect crystal, at equal volumes, % (unsure by up to 2 points)": 1.2, "rms move of the atoms from their sites, Å": 0.24, "shortest and typical distance from an atom of the first element to the nearest of the second, Å": {"Hf–Hf": [2.89, 3.08], "Hf–N": [1.89, 2.06], "N–N": [2.53, 2.94]}}, "the first cell": {"vectors, Å": [[6.725, -9.003, 6.724], [-11.189, -6.706, 0.042], [4.535, -6.735, -11.234]], "atoms, Å": [["N", -2.0, -17.67, -4.61], ["N", -2.17, -9.03, -8.96], ["N", 6.66, -15.92, -2.14], ["N", 9.09, -13.33, -2.35], ["N", 0.25, -17.97, -2.25], ["N", 2.43, -11.46, -6.73], ["N", 4.61, -8.98, -6.7], ["N", -4.36, -13.49, -6.68], ["N", 0.19, -15.66, -4.45], ["N", 2.07, -13.48, -4.69], ["N", 4.35, -11.02, -4.51], ["N", -4.65, -15.4, -4.43], ["N", 2.28, -15.83, -2.39], ["N", 4.64, -13.42, -2.26], ["N", 6.62, -11.0, -2.18], ["N", -2.31, -15.43, -2.09], ["N", -4.46, -8.99, -6.71], ["N", 4.69, -15.91, -0.2], ["N", 6.85, -13.45, 0.21], ["N", -2.31, -17.88, 0.07], ["N", -2.12, -11.15, -6.92], ["N", -0.07, -8.83, -6.62], ["N", 2.23, -6.48, -6.96], ["N", -6.88, -11.2, -6.77], ["N", -2.28, -13.31, -4.49], ["N", 0.19, -11.23, -4.27], ["N", 2.22, -9.15, -4.32], ["N", 4.51, -6.66, -4.58], ["N", -4.72, -11.12, -4.24], ["N", -0.17, -13.46, -2.43], ["N", 2.29, -11.18, -2.21], ["N", 4.5, -8.86, -2.27], ["N", -4.52, -13.33, -2.19], ["N", -0.19, -15.88, -0.09], ["N", 2.27, -13.49, 0.22], ["N", 4.53, -11.12, -0.02], ["N", -4.5, -15.63, 0.05], ["N", -4.63, -6.85, -4.27], ["N", 4.59, -13.35, 2.47], ["N", 6.71, -11.16, 2.09], ["N", -2.25, -15.66, 2.32], ["N", -2.25, -9.03, -4.46], ["N", 0.09, -6.71, -4.44], ["N", 2.22, -4.27, -4.38], ["N", -6.71, -8.96, -4.71], ["N", -2.11, -11.2, -2.01], ["N", 0.08, -9.01, -2.21], ["N", 2.28, -6.83, -2.09], ["N", -6.77, -11.32, -2.36], ["N", -2.38, -13.44, 0.12], ["N", 0.11, -11.12, 0.06], ["N", 2.31, -8.96, 0.02], ["N", 4.49, -6.84, -0.02], ["N", -4.25, -11.22, 0.09], ["N", 0.04, -13.5, 2.31], ["N", 2.34, -11.26, 2.14], ["N", 4.52, -9.05, 2.26], ["N", -4.47, -13.45, 2.3], ["N", -6.75, -6.8, -2.49], ["N", -4.25, -4.86, -2.15], ["N", 4.45, -11.3, 4.52], ["N", -4.49, -15.57, 4.55], ["N", -4.27, -9.02, -2.16], ["N", -2.03, -6.86, -2.04], ["N", 0.07, -4.66, -2.2], ["N", -8.96, -8.88, -2.38], ["N", -2.06, -9.01, 0.13], ["N", 0.08, -6.75, 0.1], ["N", 2.09, -4.58, -0.13], ["N", -6.49, -8.91, 0.24], ["N", -2.07, -11.25, 2.34], ["N", 0.11, -8.97, 2.29], ["N", 2.3, -6.83, 2.2], ["N", -6.47, -11.27, 2.29], ["N", -2.36, -13.41, 4.52], ["N", 0.0, -11.0, 4.53], ["N", 2.32, -8.74, 4.37], ["N", 4.51, -6.92, 4.3], ["N", 0.25, -17.93, -6.68], ["N", -6.67, -4.29, 0.08], ["N", 0.08, -9.23, -10.98], ["N", 9.16, -15.96, -4.62], ["N", 0.17, -20.16, -4.47], ["N", -4.29, -6.82, 0.08], ["N", -2.18, -4.57, 0.02], ["N", -0.16, -2.26, 0.25], ["N", -9.06, -6.58, 0.04], ["N", -4.36, -9.04, 2.34], ["N", -2.19, -6.82, 2.29], ["N", -0.12, -4.5, 2.28], ["N", -4.51, -15.56, -8.71], ["N", 2.41, -15.71, -6.73], ["N", 4.63, -13.45, -6.83], ["N", 6.65, -11.24, -6.56], ["N", -2.22, -15.52, -6.99], ["N", 2.43, -17.94, -4.49], ["N", 4.47, -15.8, -4.5], ["N", 7.23, -13.54, -4.43], ["N", -2.2, -13.37, -8.84], ["N", 0.07, -11.41, -9.1], ["N", 2.23, -9.21, -9.05], ["N", -6.54, -13.43, -8.95], ["N", -4.41, -11.2, -9.14], ["N", 0.01, -13.65, -6.76], ["Hf", 7.03, -13.26, -6.41], ["Hf", 2.51, -20.24, -4.56], ["Hf", 4.77, -17.89, -4.48], ["Hf", -0.12, -13.54, -8.98], ["Hf", 2.21, -11.24, -8.8], ["Hf", 4.58, -9.01, -8.87], ["Hf", -0.3, -15.81, -6.64], ["Hf", 2.28, -13.52, -6.72], ["Hf", 4.62, -11.25, -6.58], ["Hf", -0.1, -17.87, -4.42], ["Hf", 2.39, -15.57, -4.43], ["Hf", 0.1, -20.21, -2.35], ["Hf", 2.39, -17.92, -2.16], ["Hf", 4.52, -15.36, -2.14], ["Hf", -4.33, -13.48, -8.95], ["Hf", -2.15, -11.19, -8.9], ["Hf", 0.18, -8.94, -8.78], ["Hf", 8.06, -14.92, -3.24], ["Hf", -4.19, -15.9, -6.48], ["Hf", -2.22, -13.16, -6.63], ["Hf", 4.2, -6.71, -6.81], ["Hf", -0.04, -13.43, -4.55], ["Hf", 2.26, -11.32, -4.58], ["Hf", 4.36, -8.9, -4.58], ["Hf", 7.99, -11.93, -3.47], ["Hf", 0.21, -15.51, -2.13], ["Hf", 4.54, -11.54, -2.43], ["Hf", 0.05, -17.96, -0.11], ["Hf", 6.66, -11.39, -0.09], ["Hf", -2.22, -8.98, -6.62], ["Hf", -0.04, -6.67, -6.67], ["Hf", 8.89, -13.47, -0.26], ["Hf", -4.45, -13.26, -4.64], ["Hf", 0.13, -9.06, -4.61], ["Hf", -4.41, -15.67, -2.41], ["Hf", -2.26, -13.37, -2.39], ["Hf", 0.13, -11.39, -2.22], ["Hf", 2.3, -9.02, -2.25], ["Hf", 4.37, -6.67, -2.31], ["Hf", -2.25, -15.68, -0.08], ["Hf", 2.38, -11.6, -0.06], ["Hf", 4.5, -9.03, -0.02], ["Hf", -2.25, -17.9, 2.28], ["Hf", 0.07, -15.69, 2.16], ["Hf", 2.49, -13.79, 2.11], ["Hf", 4.53, -11.32, 2.39], ["Hf", -6.81, -11.16, -4.54], ["Hf", -4.43, -9.0, -4.61], ["Hf", 0.05, -4.56, -4.44], ["Hf", -4.7, -11.09, -2.18], ["Hf", -2.16, -9.0, -2.4], ["Hf", 0.1, -6.75, -2.38], ["Hf", 2.35, -4.14, -2.13], ["Hf", -4.52, -13.36, 0.07], ["Hf", -2.06, -11.33, 0.07], ["Hf", 0.16, -9.02, 0.06], ["Hf", 2.32, -6.56, 0.03], ["Hf", -4.48, -15.71, 2.43], ["Hf", -2.07, -13.5, 2.39], ["Hf", 0.26, -11.46, 2.47], ["Hf", 2.31, -9.05, 2.27], ["Hf", 4.41, -6.53, 2.27], ["Hf", -1.96, -15.93, 4.7], ["Hf", 4.39, -9.08, 4.57], ["Hf", -4.79, -6.87, -2.17], ["Hf", -2.23, -4.54, -2.2], ["Hf", -4.59, -9.03, 0.09], ["Hf", -2.16, -6.79, 0.03], ["Hf", 0.11, -4.31, 0.02], ["Hf", -4.47, -11.21, 2.35], ["Hf", -2.1, -9.02, 2.33], ["Hf", 0.21, -6.6, 2.31], ["Hf", -4.61, -13.38, 4.66], ["Hf", -2.11, -11.22, 4.62], ["Hf", 4.81, -15.61, -6.53], ["Hf", -4.64, -4.58, -0.1], ["Hf", -2.35, -2.3, 0.0], ["Hf", 0.05, -0.16, -0.03], ["Hf", -7.04, -9.31, 2.09]]}, "notes_on_the_results": {"doubts": ["In r²SCAN, PBEsol and LDA the cells differ so much that the value is over 15% unsure.", "In r²SCAN, PBEsol and LDA the cells have so few levels near the Fermi level that the extrapolation is doubtful.", "Above about 300 µΩ·cm, localisation and the functionals' too small gaps matter, so the true value may be far higher. It may even be an insulator, for which this method gives a finite value too."]}, "run_times": ["relaxations with the learned potential PET-MAD, and not DFT, 4 runs (183 to 208 atoms): 17 to 94 s each on 4 vCPUs (AMD EPYC, Intel Xeon).", "PBEsol relaxation, in VASP, 4 runs (183 to 208 atoms): 1,002 to 2,786 s each on 32 vCPUs (AMD EPYC, Intel Xeon).", "r²SCAN single point with optical matrix elements, in VASP, 6 runs (183 to 208 atoms): 1,005 to 2,294 s each on 32 vCPUs (AMD EPYC, Intel Xeon).", "PBEsol single point with optical matrix elements, in VASP, 6 runs (183 to 208 atoms): 894 to 1,657 s each on 32 vCPUs (AMD EPYC, Intel Xeon).", "LDA single point with optical matrix elements, in VASP, 6 runs (183 to 208 atoms): 1,098 to 2,125 s each on 32 vCPUs (AMD EPYC, Intel Xeon)."]}